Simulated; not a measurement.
{"series": "Short-range repulsion between Ag and another atom", "what_changes": "the other atom's element", "about": "These values are gathered from the members' own records, and the series may have further members that aren't given here. A pair of members is compared in the methods that have both. The methods disagree on it if two put it in opposite orders, each by more than any stated margin, and it's otherwise too close to tell if one is within that margin. Signs are counted likewise. A percentage is null where the mean size is within the margin. Agreement between methods doesn't show that they're right.", "quantities": [{"quantity": "the closest approach at 10 eV, in Å", "methods_and_checks": [{"for": ["H", "He", "Li", "Be", "B", "C", "N", "O", "Ne", "Na", "Mg", "Al", "Si", "P", "S", "Cl", "Ar", "K", "Ca", "Sc", "Ti", "V", "Cr", "Mn", "Fe", "Co", "Ni", "Cu", "Zn", "Ga", "Ge", "As", "Se", "Br", "Kr", "Rb", "Sr", "Y", "Zr", "Nb", "Mo", "Ru", "Rh", "Pd", "Ag", "Cd", "In", "Sn", "Sb", "Te", "I", "Cs", "Ba", "La", "Lu", "Hf", "Ta", "W", "Re", "Os", "Ir", "Pt", "Au", "Hg", "Tl", "Pb", "Bi"], "about": "All-electron calculations in PySCF, spin-unrestricted, with scalar relativity (spin-free X2C), Gaussian nuclei, density fitting and no spin–orbit coupling. The basis is Dyall's uncontracted all-electron triple-zeta one, to which we added even-tempered diffuse functions, and d and f functions in its gaps. It has no counterpoise correction. Of the functionals, r²SCAN is the main one, and only ωB97M-V has a term for dispersion. At each distance r²SCAN searched the spins and the numbers of filled σ, π, δ and φ orbitals, in the like double-zeta basis, with real orbitals and the symmetry C2v. It moved one electron at a time, tried the neighbouring distances' configurations and orbitals, and tried opposite spins on the two atoms. The other methods ranked up to twelve of its configurations within 2 eV of its lowest, in that basis. Its own lowest few and each of theirs were then run in the triple-zeta basis, where each method gives its lowest. They all start from r²SCAN's orbitals, so they can miss a state that it puts higher or lacks, as where Hartree–Fock would part the two spins further, or slide into another of the same symmetry. No solution's stability was tested, so one may be a saddle point, and too high. For each free atom, up to eight within 2 eV were run in every method. A d-block atom was also run from every high-spin filling of its s and d orbitals, and of their hybrids. Under about 100 eV, Hartree–Fock then made a like search of its own for the pair, and gives the lower of its two results. MP2 and CCSD(T) weren't run on that search's states. The turning point of a head-on collision with that energy in the centre-of-mass frame, by interpolating each method's energies. MP2 and CCSD(T) freeze the inner shells of heavy pairs. Hartree–Fock has no correlation, so it's also tallied apart. Pairs of noble gases missed our check against 26 curves of 14 pairs, which were fitted to the scattering of fast beams between 1954 and 1974, and mostly come from one review (Leonas, Sov. Phys. Usp. 15, 266 (1973)). At the middles of those curves, from 0.4 to 78 eV, r²SCAN's closest approach is off by a mean 5.4% (the mark was 5%, the signed mean is +3.7% and the worst 13%), CCSD(T)'s by 5.4% and the ZBL formula's by 9.7%. In its changes between pairs, of a mean 0.61 Å, r²SCAN is off by 21% (the mark was a third), with the right sign in 219 of the 222 over 0.1 Å. Other pairs are unchecked."}, {"for": ["Tc"], "about": "All-electron calculations in PySCF, spin-unrestricted, with scalar relativity (spin-free X2C), Gaussian nuclei, density fitting and no spin–orbit coupling. The basis is Dyall's uncontracted all-electron triple-zeta one, to which we added even-tempered diffuse functions, and d and f functions in its gaps. It has no counterpoise correction. Of the functionals, r²SCAN is the main one, and only ωB97M-V has a term for dispersion. At each distance r²SCAN searched the spins and the numbers of filled σ, π, δ and φ orbitals, in the like double-zeta basis, with real orbitals and the symmetry C2v. It moved one electron at a time, tried the neighbouring distances' configurations and orbitals, and tried opposite spins on the two atoms. The other methods ranked up to twelve of its configurations within 2 eV of its lowest, in that basis. Its own lowest few and each of theirs were then run in the triple-zeta basis, where each method gives its lowest. They all start from r²SCAN's orbitals, so they can miss a state that it puts higher or lacks, as where Hartree–Fock would part the two spins further, or slide into another of the same symmetry. No solution's stability was tested, so one may be a saddle point, and too high. For each free atom, up to eight within 2 eV were run in every method. A d-block atom was also run from every high-spin filling of its s and d orbitals, and of their hybrids. Under about 100 eV, Hartree–Fock then made a like search of its own for the pair, and gives the lower of its two results. MP2 and CCSD(T) weren't run on that search's states. Since r²SCAN doesn't keep Tc's d⁵s², every method, with MP2 and CCSD(T), was also run under about 15 eV from the free atoms' Hartree–Fock orbitals, with Tc in that state and any spins opposed, and gives its lowest result. The turning point of a head-on collision with that energy in the centre-of-mass frame, by interpolating each method's energies. MP2 and CCSD(T) freeze the inner shells of heavy pairs. Hartree–Fock has no correlation, so it's also tallied apart. Pairs of noble gases missed our check against 26 curves of 14 pairs, which were fitted to the scattering of fast beams between 1954 and 1974, and mostly come from one review (Leonas, Sov. Phys. Usp. 15, 266 (1973)). At the middles of those curves, from 0.4 to 78 eV, r²SCAN's closest approach is off by a mean 5.4% (the mark was 5%, the signed mean is +3.7% and the worst 13%), CCSD(T)'s by 5.4% and the ZBL formula's by 9.7%. In its changes between pairs, of a mean 0.61 Å, r²SCAN is off by 21% (the mark was a third), with the right sign in 219 of the 222 over 0.1 Å. Other pairs are unchecked."}], "members": [{"member": "H", "r²SCAN": 0.885, "LDA": 0.876, "PBE0": 0.888, "ωB97M-V": 0.887, "Hartree–Fock": 0.912, "MP2": 0.882, "CCSD(T)": 0.883}, {"member": "He", "r²SCAN": 1.125, "LDA": 1.106, "PBE0": 1.128, "ωB97M-V": 1.13, "Hartree–Fock": 1.147, "MP2": 1.122, "CCSD(T)": 1.126}, {"member": "Li", "r²SCAN": 1.212, "LDA": 1.189, "PBE0": 1.216, "ωB97M-V": 1.215, "Hartree–Fock": 1.253, "MP2": 1.209, "CCSD(T)": 1.21}, {"member": "Be", "r²SCAN": 1.245, "LDA": 1.228, "PBE0": 1.253, "ωB97M-V": 1.258, "Hartree–Fock": 1.284, "MP2": 1.248, "CCSD(T)": 1.256}, {"member": "B", "r²SCAN": 1.233, "LDA": 1.209, "PBE0": 1.239, "ωB97M-V": 1.238, "Hartree–Fock": 1.281, "MP2": 1.225, "CCSD(T)": 1.235}, {"member": "C", "r²SCAN": 1.244, "LDA": 1.22, "PBE0": 1.251, "ωB97M-V": 1.255, "Hartree–Fock": 1.298, "MP2": 1.24, "CCSD(T)": 1.253}, {"member": "N", "r²SCAN": 1.282, "LDA": 1.253, "PBE0": 1.288, "ωB97M-V": 1.293, "Hartree–Fock": 1.371, "MP2": 1.284, "CCSD(T)": 1.293}, {"member": "O", "r²SCAN": 1.289, "LDA": 1.26, "PBE0": 1.295, "ωB97M-V": 1.296, "Hartree–Fock": 1.359, "MP2": 1.288, "CCSD(T)": 1.298}, {"member": "Ne", "r²SCAN": 1.459, "LDA": 1.441, "PBE0": 1.464, "ωB97M-V": 1.466, "Hartree–Fock": 1.48, "MP2": 1.462, "CCSD(T)": 1.464}, {"member": "Na", "r²SCAN": 1.482, "LDA": 1.46, "PBE0": 1.487, "ωB97M-V": 1.487, "Hartree–Fock": 1.521, "MP2": 1.481, "CCSD(T)": 1.481}, {"member": "Mg", "r²SCAN": 1.508, "LDA": 1.493, "PBE0": 1.518, "ωB97M-V": 1.524, "Hartree–Fock": 1.545, "MP2": 1.511, "CCSD(T)": 1.516}, {"member": "Al", "r²SCAN": 1.491, "LDA": 1.469, "PBE0": 1.499, "ωB97M-V": 1.499, "Hartree–Fock": 1.533, "MP2": 1.484, "CCSD(T)": 1.492}, {"member": "Si", "r²SCAN": 1.482, "LDA": 1.459, "PBE0": 1.49, "ωB97M-V": 1.491, "Hartree–Fock": 1.524, "MP2": 1.476, "CCSD(T)": 1.487}, {"member": "P", "r²SCAN": 1.488, "LDA": 1.463, "PBE0": 1.496, "ωB97M-V": 1.497, "Hartree–Fock": 1.555, "MP2": 1.485, "CCSD(T)": 1.497}, {"member": "S", "r²SCAN": 1.487, "LDA": 1.461, "PBE0": 1.493, "ωB97M-V": 1.495, "Hartree–Fock": 1.55, "MP2": 1.48, "CCSD(T)": 1.494}, {"member": "Cl", "r²SCAN": 1.495, "LDA": 1.47, "PBE0": 1.499, "ωB97M-V": 1.502, "Hartree–Fock": 1.547, "MP2": 1.489, "CCSD(T)": 1.501}, {"member": "Ar", "r²SCAN": 1.613, "LDA": 1.587, "PBE0": 1.618, "ωB97M-V": 1.624, "Hartree–Fock": 1.658, "MP2": 1.612, "CCSD(T)": 1.622}, {"member": "K", "r²SCAN": 1.604, "LDA": 1.572, "PBE0": 1.612, "ωB97M-V": 1.616, "Hartree–Fock": 1.682, "MP2": 1.604, "CCSD(T)": 1.615}, {"member": "Ca", "r²SCAN": 1.593, "LDA": 1.567, "PBE0": 1.609, "ωB97M-V": 1.621, "Hartree–Fock": 1.68, "MP2": 1.604, "CCSD(T)": 1.619}, {"member": "Sc", "r²SCAN": 1.569, "LDA": 1.54, "PBE0": 1.584, "ωB97M-V": 1.597, "Hartree–Fock": 1.658, "MP2": 1.577, "CCSD(T)": 1.593}, {"member": "Ti", "r²SCAN": 1.568, "LDA": 1.525, "PBE0": 1.575, "ωB97M-V": 1.59, "Hartree–Fock": 1.664, "MP2": 1.563, "CCSD(T)": 1.581}, {"member": "V", "r²SCAN": 1.568, "LDA": 1.532, "PBE0": 1.58, "ωB97M-V": 1.586, "Hartree–Fock": 1.659, "MP2": 1.569, "CCSD(T)": 1.578}, {"member": "Cr", "r²SCAN": 1.583, "LDA": 1.55, "PBE0": 1.598, "ωB97M-V": 1.599, "Hartree–Fock": 1.666, "MP2": 1.597, "CCSD(T)": 1.592}, {"member": "Mn", "r²SCAN": 1.584, "LDA": 1.557, "PBE0": 1.601, "ωB97M-V": 1.613, "Hartree–Fock": 1.663, "MP2": 1.599, "CCSD(T)": 1.606}, {"member": "Fe", "r²SCAN": 1.564, "LDA": 1.536, "PBE0": 1.581, "ωB97M-V": 1.591, "Hartree–Fock": 1.643, "MP2": 1.577, "CCSD(T)": 1.583}, {"member": "Co", "r²SCAN": 1.558, "LDA": 1.523, "PBE0": 1.575, "ωB97M-V": 1.584, "Hartree–Fock": 1.646, "MP2": 1.563, "CCSD(T)": 1.577}, {"member": "Ni", "r²SCAN": 1.544, "LDA": 1.514, "PBE0": 1.555, "ωB97M-V": 1.561, "Hartree–Fock": 1.639, "MP2": 1.548, "CCSD(T)": 1.557}, {"member": "Cu", "r²SCAN": 1.549, "LDA": 1.53, "PBE0": 1.561, "ωB97M-V": 1.564, "Hartree–Fock": 1.609, "MP2": 1.551, "CCSD(T)": 1.557}, {"member": "Zn", "r²SCAN": 1.589, "LDA": 1.574, "PBE0": 1.601, "ωB97M-V": 1.606, "Hartree–Fock": 1.629, "MP2": 1.591, "CCSD(T)": 1.599}, {"member": "Ga", "r²SCAN": 1.575, "LDA": 1.553, "PBE0": 1.585, "ωB97M-V": 1.589, "Hartree–Fock": 1.623, "MP2": 1.567, "CCSD(T)": 1.577}, {"member": "Ge", "r²SCAN": 1.576, "LDA": 1.553, "PBE0": 1.585, "ωB97M-V": 1.589, "Hartree–Fock": 1.618, "MP2": 1.569, "CCSD(T)": 1.579}, {"member": "As", "r²SCAN": 1.586, "LDA": 1.561, "PBE0": 1.594, "ωB97M-V": 1.597, "Hartree–Fock": 1.647, "MP2": 1.581, "CCSD(T)": 1.592}, {"member": "Se", "r²SCAN": 1.586, "LDA": 1.562, "PBE0": 1.593, "ωB97M-V": 1.596, "Hartree–Fock": 1.642, "MP2": 1.58, "CCSD(T)": 1.592}, {"member": "Br", "r²SCAN": 1.594, "LDA": 1.57, "PBE0": 1.598, "ωB97M-V": 1.6, "Hartree–Fock": 1.638, "MP2": 1.584, "CCSD(T)": 1.597}, {"member": "Kr", "r²SCAN": 1.705, "LDA": 1.679, "PBE0": 1.709, "ωB97M-V": 1.713, "Hartree–Fock": 1.745, "MP2": 1.701, "CCSD(T)": 1.711}, {"member": "Rb", "r²SCAN": 1.701, "LDA": 1.671, "PBE0": 1.707, "ωB97M-V": 1.71, "Hartree–Fock": 1.77, "MP2": 1.695, "CCSD(T)": 1.706}, {"member": "Sr", "r²SCAN": 1.703, "LDA": 1.679, "PBE0": 1.715, "ωB97M-V": 1.726, "Hartree–Fock": 1.776, "MP2": 1.705, "CCSD(T)": 1.719}, {"member": "Y", "r²SCAN": 1.683, "LDA": 1.653, "PBE0": 1.693, "ωB97M-V": 1.701, "Hartree–Fock": 1.754, "MP2": 1.676, "CCSD(T)": 1.692}, {"member": "Zr", "r²SCAN": 1.676, "LDA": 1.638, "PBE0": 1.68, "ωB97M-V": 1.691, "Hartree–Fock": 1.755, "MP2": 1.666, "CCSD(T)": 1.686}, {"member": "Nb", "r²SCAN": 1.677, "LDA": 1.64, "PBE0": 1.684, "ωB97M-V": 1.686, "Hartree–Fock": 1.767, "MP2": 1.664, "CCSD(T)": 1.678}, {"member": "Mo", "r²SCAN": 1.696, "LDA": 1.659, "PBE0": 1.706, "ωB97M-V": 1.709, "Hartree–Fock": 1.791, "MP2": 1.692, "CCSD(T)": 1.701}, {"member": "Tc", "r²SCAN": 1.687, "LDA": 1.65, "PBE0": 1.696, "ωB97M-V": 1.705, "Hartree–Fock": 1.776, "MP2": 1.693, "CCSD(T)": 1.704}, {"member": "Ru", "r²SCAN": 1.682, "LDA": 1.64, "PBE0": 1.692, "ωB97M-V": 1.693, "Hartree–Fock": 1.771, "MP2": 1.674, "CCSD(T)": 1.687}, {"member": "Rh", "r²SCAN": 1.676, "LDA": 1.636, "PBE0": 1.685, "ωB97M-V": 1.687, "Hartree–Fock": 1.763, "MP2": 1.664, "CCSD(T)": 1.68}, {"member": "Pd", "r²SCAN": 1.684, "LDA": 1.663, "PBE0": 1.699, "ωB97M-V": 1.711, "Hartree–Fock": 1.746, "MP2": 1.697, "CCSD(T)": 1.702}, {"member": "Ag", "r²SCAN": 1.703, "LDA": 1.681, "PBE0": 1.712, "ωB97M-V": 1.716, "Hartree–Fock": 1.758, "MP2": 1.694, "CCSD(T)": 1.706}, {"member": "Cd", "r²SCAN": 1.74, "LDA": 1.722, "PBE0": 1.749, "ωB97M-V": 1.754, "Hartree–Fock": 1.782, "MP2": 1.739, "CCSD(T)": 1.749}, {"member": "In", "r²SCAN": 1.724, "LDA": 1.699, "PBE0": 1.731, "ωB97M-V": 1.736, "Hartree–Fock": 1.772, "MP2": 1.715, "CCSD(T)": 1.726}, {"member": "Sn", "r²SCAN": 1.718, "LDA": 1.694, "PBE0": 1.726, "ωB97M-V": 1.729, "Hartree–Fock": 1.76, "MP2": 1.712, "CCSD(T)": 1.722}, {"member": "Sb", "r²SCAN": 1.719, "LDA": 1.694, "PBE0": 1.726, "ωB97M-V": 1.729, "Hartree–Fock": 1.778, "MP2": 1.712, "CCSD(T)": 1.723}, {"member": "Te", "r²SCAN": 1.713, "LDA": 1.688, "PBE0": 1.718, "ωB97M-V": 1.721, "Hartree–Fock": 1.766, "MP2": 1.703, "CCSD(T)": 1.715}, {"member": "I", "r²SCAN": 1.711, "LDA": 1.687, "PBE0": 1.715, "ωB97M-V": 1.718, "Hartree–Fock": 1.757, "MP2": 1.699, "CCSD(T)": 1.712}, {"member": "Cs", "r²SCAN": 1.787, "LDA": 1.758, "PBE0": 1.794, "ωB97M-V": 1.796, "Hartree–Fock": 1.863, "MP2": 1.786, "CCSD(T)": 1.796}, {"member": "Ba", "r²SCAN": 1.771, "LDA": 1.749, "PBE0": 1.786, "ωB97M-V": 1.797, "Hartree–Fock": 1.855, "MP2": 1.784, "CCSD(T)": 1.797}, {"member": "La", "r²SCAN": 1.735, "LDA": 1.703, "PBE0": 1.748, "ωB97M-V": 1.754, "Hartree–Fock": 1.826, "MP2": 1.747, "CCSD(T)": 1.761}, {"member": "Lu", "r²SCAN": 1.687, "LDA": 1.658, "PBE0": 1.698, "ωB97M-V": 1.702, "Hartree–Fock": 1.751, "MP2": 1.674, "CCSD(T)": 1.691}, {"member": "Hf", "r²SCAN": 1.689, "LDA": 1.663, "PBE0": 1.703, "ωB97M-V": 1.711, "Hartree–Fock": 1.767, "MP2": 1.683, "CCSD(T)": 1.7}, {"member": "Ta", "r²SCAN": 1.689, "LDA": 1.659, "PBE0": 1.7, "ωB97M-V": 1.713, "Hartree–Fock": 1.771, "MP2": 1.679, "CCSD(T)": 1.705}, {"member": "W", "r²SCAN": 1.705, "LDA": 1.67, "PBE0": 1.715, "ωB97M-V": 1.717, "Hartree–Fock": 1.797}, {"member": "Re", "r²SCAN": 1.727, "LDA": 1.695, "PBE0": 1.742, "ωB97M-V": 1.757, "Hartree–Fock": 1.807, "MP2": 1.746, "CCSD(T)": 1.758}, {"member": "Os", "r²SCAN": 1.714, "LDA": 1.679, "PBE0": 1.727, "ωB97M-V": 1.739, "Hartree–Fock": 1.794, "MP2": 1.73, "CCSD(T)": 1.742}, {"member": "Ir", "r²SCAN": 1.71, "LDA": 1.674, "PBE0": 1.72, "ωB97M-V": 1.727, "Hartree–Fock": 1.798, "MP2": 1.711, "CCSD(T)": 1.726}, {"member": "Pt", "r²SCAN": 1.707, "LDA": 1.681, "PBE0": 1.718, "ωB97M-V": 1.725, "Hartree–Fock": 1.781, "MP2": 1.706, "CCSD(T)": 1.719}, {"member": "Au", "r²SCAN": 1.733, "LDA": 1.712, "PBE0": 1.744, "ωB97M-V": 1.749, "Hartree–Fock": 1.793, "MP2": 1.729, "CCSD(T)": 1.742}, {"member": "Hg", "r²SCAN": 1.794, "LDA": 1.775, "PBE0": 1.803, "ωB97M-V": 1.808, "Hartree–Fock": 1.836, "MP2": 1.793, "CCSD(T)": 1.804}, {"member": "Tl", "r²SCAN": 1.779, "LDA": 1.754, "PBE0": 1.786, "ωB97M-V": 1.791, "Hartree–Fock": 1.83, "MP2": 1.77, "CCSD(T)": 1.782}, {"member": "Pb", "r²SCAN": 1.777, "LDA": 1.751, "PBE0": 1.784, "ωB97M-V": 1.788, "Hartree–Fock": 1.82, "MP2": 1.769, "CCSD(T)": 1.78}, {"member": "Bi", "r²SCAN": 1.78, "LDA": 1.753, "PBE0": 1.785, "ωB97M-V": 1.789, "Hartree–Fock": 1.838, "MP2": 1.771, "CCSD(T)": 1.782}], "agreement": {"margin": 0.005, "all methods but Hartree–Fock": {"on_each_member's_sign": {"agree": 68, "disagree": 0}, "on_each_pair's_order": {"agree": 2084, "disagree": 34, "too_close_to_tell": 160}}, "all methods": {"on_each_member's_sign": {"agree": 68, "disagree": 0}, "on_each_pair's_order": {"agree": 1958, "disagree": 160, "too_close_to_tell": 160}}, "LDA against r²SCAN": {"on_each_member's_sign": {"agree": 68, "disagree": 0}, "on_each_pair's_order": {"agree": 2157, "disagree": 2, "too_close_to_tell": 119}, "mean_difference": -0.0268, "mean_absolute_difference_as_percent_of_the_mean_size": 1.7, "mean_absolute_difference_in_changes_between_members_as_percent_of_their_mean_size": 4.2}, "PBE0 against r²SCAN": {"on_each_member's_sign": {"agree": 68, "disagree": 0}, "on_each_pair's_order": {"agree": 2161, "disagree": 0, "too_close_to_tell": 117}, "mean_difference": 0.00901, "mean_absolute_difference_as_percent_of_the_mean_size": 0.6, "mean_absolute_difference_in_changes_between_members_as_percent_of_their_mean_size": 2.4}, "ωB97M-V against r²SCAN": {"on_each_member's_sign": {"agree": 68, "disagree": 0}, "on_each_pair's_order": {"agree": 2125, "disagree": 8, "too_close_to_tell": 145}, "mean_difference": 0.0141, "mean_absolute_difference_as_percent_of_the_mean_size": 0.9, "mean_absolute_difference_in_changes_between_members_as_percent_of_their_mean_size": 4.3}, "MP2 against r²SCAN": {"on_each_member's_sign": {"agree": 67, "disagree": 0}, "on_each_pair's_order": {"agree": 2076, "disagree": 14, "too_close_to_tell": 121}, "mean_difference": -0.00158, "mean_absolute_difference_as_percent_of_the_mean_size": 0.4, "mean_absolute_difference_in_changes_between_members_as_percent_of_their_mean_size": 4.8}, "CCSD(T) against r²SCAN": {"on_each_member's_sign": {"agree": 67, "disagree": 0}, "on_each_pair's_order": {"agree": 2072, "disagree": 11, "too_close_to_tell": 128}, "mean_difference": 0.00924, "mean_absolute_difference_as_percent_of_the_mean_size": 0.6, "mean_absolute_difference_in_changes_between_members_as_percent_of_their_mean_size": 4.6}, "Hartree–Fock against r²SCAN": {"on_each_member's_sign": {"agree": 68, "disagree": 0}, "on_each_pair's_order": {"agree": 2007, "disagree": 112, "too_close_to_tell": 159}, "mean_difference": 0.0639, "mean_absolute_difference_as_percent_of_the_mean_size": 4.0, "mean_absolute_difference_in_changes_between_members_as_percent_of_their_mean_size": 13.2}}}, {"quantity": "the closest approach at 100 eV, in Å", "methods_and_checks": [{"for": ["H", "He", "Li", "Be", "B", "C", "N", "O", "Ne", "Na", "Mg", "Al", "Si", "P", "S", "Cl", "Ar", "K", "Ca", "Sc", "Ti", "V", "Cr", "Mn", "Fe", "Co", "Ni", "Cu", "Zn", "Ga", "Ge", "As", "Se", "Br", "Kr", "Rb", "Sr", "Y", "Zr", "Nb", "Mo", "Ru", "Rh", "Pd", "Ag", "Cd", "In", "Sn", "Sb", "Te", "I", "Cs", "Ba", "La", "Lu", "Hf", "Ta", "W", "Re", "Os", "Ir", "Pt", "Au", "Hg", "Tl", "Pb", "Bi"], "about": "All-electron calculations in PySCF, spin-unrestricted, with scalar relativity (spin-free X2C), Gaussian nuclei, density fitting and no spin–orbit coupling. The basis is Dyall's uncontracted all-electron triple-zeta one, to which we added even-tempered diffuse functions, and d and f functions in its gaps. It has no counterpoise correction. Of the functionals, r²SCAN is the main one, and only ωB97M-V has a term for dispersion. At each distance r²SCAN searched the spins and the numbers of filled σ, π, δ and φ orbitals, in the like double-zeta basis, with real orbitals and the symmetry C2v. It moved one electron at a time, tried the neighbouring distances' configurations and orbitals, and tried opposite spins on the two atoms. The other methods ranked up to twelve of its configurations within 2 eV of its lowest, in that basis. Its own lowest few and each of theirs were then run in the triple-zeta basis, where each method gives its lowest. They all start from r²SCAN's orbitals, so they can miss a state that it puts higher or lacks, as where Hartree–Fock would part the two spins further, or slide into another of the same symmetry. No solution's stability was tested, so one may be a saddle point, and too high. For each free atom, up to eight within 2 eV were run in every method. A d-block atom was also run from every high-spin filling of its s and d orbitals, and of their hybrids. Under about 100 eV, Hartree–Fock then made a like search of its own for the pair, and gives the lower of its two results. MP2 and CCSD(T) weren't run on that search's states. The turning point of a head-on collision with that energy in the centre-of-mass frame, by interpolating each method's energies. MP2 and CCSD(T) freeze the inner shells of heavy pairs. Hartree–Fock has no correlation, so it's also tallied apart. Pairs of noble gases missed our check against 26 curves of 14 pairs, which were fitted to the scattering of fast beams between 1954 and 1974, and mostly come from one review (Leonas, Sov. Phys. Usp. 15, 266 (1973)). At the middles of those curves, from 0.4 to 78 eV, r²SCAN's closest approach is off by a mean 5.4% (the mark was 5%, the signed mean is +3.7% and the worst 13%), CCSD(T)'s by 5.4% and the ZBL formula's by 9.7%. In its changes between pairs, of a mean 0.61 Å, r²SCAN is off by 21% (the mark was a third), with the right sign in 219 of the 222 over 0.1 Å. Other pairs are unchecked."}, {"for": ["Tc"], "about": "All-electron calculations in PySCF, spin-unrestricted, with scalar relativity (spin-free X2C), Gaussian nuclei, density fitting and no spin–orbit coupling. The basis is Dyall's uncontracted all-electron triple-zeta one, to which we added even-tempered diffuse functions, and d and f functions in its gaps. It has no counterpoise correction. Of the functionals, r²SCAN is the main one, and only ωB97M-V has a term for dispersion. At each distance r²SCAN searched the spins and the numbers of filled σ, π, δ and φ orbitals, in the like double-zeta basis, with real orbitals and the symmetry C2v. It moved one electron at a time, tried the neighbouring distances' configurations and orbitals, and tried opposite spins on the two atoms. The other methods ranked up to twelve of its configurations within 2 eV of its lowest, in that basis. Its own lowest few and each of theirs were then run in the triple-zeta basis, where each method gives its lowest. They all start from r²SCAN's orbitals, so they can miss a state that it puts higher or lacks, as where Hartree–Fock would part the two spins further, or slide into another of the same symmetry. No solution's stability was tested, so one may be a saddle point, and too high. For each free atom, up to eight within 2 eV were run in every method. A d-block atom was also run from every high-spin filling of its s and d orbitals, and of their hybrids. Under about 100 eV, Hartree–Fock then made a like search of its own for the pair, and gives the lower of its two results. MP2 and CCSD(T) weren't run on that search's states. Since r²SCAN doesn't keep Tc's d⁵s², every method, with MP2 and CCSD(T), was also run under about 15 eV from the free atoms' Hartree–Fock orbitals, with Tc in that state and any spins opposed, and gives its lowest result. The turning point of a head-on collision with that energy in the centre-of-mass frame, by interpolating each method's energies. MP2 and CCSD(T) freeze the inner shells of heavy pairs. Hartree–Fock has no correlation, so it's also tallied apart. Pairs of noble gases missed our check against 26 curves of 14 pairs, which were fitted to the scattering of fast beams between 1954 and 1974, and mostly come from one review (Leonas, Sov. Phys. Usp. 15, 266 (1973)). At the middles of those curves, from 0.4 to 78 eV, r²SCAN's closest approach is off by a mean 5.4% (the mark was 5%, the signed mean is +3.7% and the worst 13%), CCSD(T)'s by 5.4% and the ZBL formula's by 9.7%. In its changes between pairs, of a mean 0.61 Å, r²SCAN is off by 21% (the mark was a third), with the right sign in 219 of the 222 over 0.1 Å. Other pairs are unchecked."}], "members": [{"member": "H", "r²SCAN": 0.508, "LDA": 0.508, "PBE0": 0.509, "ωB97M-V": 0.508, "Hartree–Fock": 0.51, "MP2": 0.508, "CCSD(T)": 0.508}, {"member": "He", "r²SCAN": 0.632, "LDA": 0.63, "PBE0": 0.632, "ωB97M-V": 0.632, "Hartree–Fock": 0.633, "MP2": 0.632, "CCSD(T)": 0.632}, {"member": "Li", "r²SCAN": 0.721, "LDA": 0.716, "PBE0": 0.721, "ωB97M-V": 0.721, "Hartree–Fock": 0.725, "MP2": 0.72, "CCSD(T)": 0.72}, {"member": "Be", "r²SCAN": 0.777, "LDA": 0.772, "PBE0": 0.777, "ωB97M-V": 0.778, "Hartree–Fock": 0.781, "MP2": 0.777, "CCSD(T)": 0.778}, {"member": "B", "r²SCAN": 0.796, "LDA": 0.792, "PBE0": 0.796, "ωB97M-V": 0.797, "Hartree–Fock": 0.8, "MP2": 0.796, "CCSD(T)": 0.797}, {"member": "C", "r²SCAN": 0.812, "LDA": 0.808, "PBE0": 0.812, "ωB97M-V": 0.813, "Hartree–Fock": 0.815, "MP2": 0.812, "CCSD(T)": 0.812}, {"member": "N", "r²SCAN": 0.835, "LDA": 0.831, "PBE0": 0.835, "ωB97M-V": 0.836, "Hartree–Fock": 0.84, "MP2": 0.836, "CCSD(T)": 0.836}, {"member": "O", "r²SCAN": 0.861, "LDA": 0.855, "PBE0": 0.861, "ωB97M-V": 0.862, "Hartree–Fock": 0.868, "MP2": 0.861, "CCSD(T)": 0.862}, {"member": "Ne", "r²SCAN": 0.944, "LDA": 0.939, "PBE0": 0.944, "ωB97M-V": 0.945, "Hartree–Fock": 0.948, "MP2": 0.946, "CCSD(T)": 0.946}, {"member": "Na", "r²SCAN": 0.976, "LDA": 0.971, "PBE0": 0.976, "ωB97M-V": 0.977, "Hartree–Fock": 0.981, "MP2": 0.977, "CCSD(T)": 0.977}, {"member": "Mg", "r²SCAN": 0.996, "LDA": 0.991, "PBE0": 0.997, "ωB97M-V": 0.998, "Hartree–Fock": 1.0, "MP2": 0.997, "CCSD(T)": 0.998}, {"member": "Al", "r²SCAN": 1.002, "LDA": 0.997, "PBE0": 1.003, "ωB97M-V": 1.003, "Hartree–Fock": 1.007, "MP2": 1.002, "CCSD(T)": 1.003}, {"member": "Si", "r²SCAN": 1.003, "LDA": 0.999, "PBE0": 1.004, "ωB97M-V": 1.004, "Hartree–Fock": 1.008, "MP2": 1.003, "CCSD(T)": 1.004}, {"member": "P", "r²SCAN": 1.008, "LDA": 1.004, "PBE0": 1.009, "ωB97M-V": 1.009, "Hartree–Fock": 1.014, "MP2": 1.008, "CCSD(T)": 1.009}, {"member": "S", "r²SCAN": 1.012, "LDA": 1.007, "PBE0": 1.013, "ωB97M-V": 1.013, "Hartree–Fock": 1.018, "MP2": 1.011, "CCSD(T)": 1.012}, {"member": "Cl", "r²SCAN": 1.02, "LDA": 1.015, "PBE0": 1.021, "ωB97M-V": 1.022, "Hartree–Fock": 1.028, "MP2": 1.019, "CCSD(T)": 1.021}, {"member": "Ar", "r²SCAN": 1.046, "LDA": 1.04, "PBE0": 1.046, "ωB97M-V": 1.047, "Hartree–Fock": 1.054, "MP2": 1.045, "CCSD(T)": 1.047}, {"member": "K", "r²SCAN": 1.051, "LDA": 1.045, "PBE0": 1.052, "ωB97M-V": 1.053, "Hartree–Fock": 1.061, "MP2": 1.051, "CCSD(T)": 1.053}, {"member": "Ca", "r²SCAN": 1.052, "LDA": 1.047, "PBE0": 1.053, "ωB97M-V": 1.055, "Hartree–Fock": 1.063, "MP2": 1.054, "CCSD(T)": 1.056}, {"member": "Sc", "r²SCAN": 1.049, "LDA": 1.043, "PBE0": 1.05, "ωB97M-V": 1.052, "Hartree–Fock": 1.059, "MP2": 1.049, "CCSD(T)": 1.052}, {"member": "Ti", "r²SCAN": 1.049, "LDA": 1.043, "PBE0": 1.05, "ωB97M-V": 1.052, "Hartree–Fock": 1.06, "MP2": 1.048, "CCSD(T)": 1.052}, {"member": "V", "r²SCAN": 1.049, "LDA": 1.043, "PBE0": 1.05, "ωB97M-V": 1.051, "Hartree–Fock": 1.059, "MP2": 1.047, "CCSD(T)": 1.05}, {"member": "Cr", "r²SCAN": 1.054, "LDA": 1.047, "PBE0": 1.055, "ωB97M-V": 1.055, "Hartree–Fock": 1.065, "MP2": 1.052, "CCSD(T)": 1.055}, {"member": "Mn", "r²SCAN": 1.055, "LDA": 1.047, "PBE0": 1.056, "ωB97M-V": 1.058, "Hartree–Fock": 1.072, "MP2": 1.053, "CCSD(T)": 1.058}, {"member": "Fe", "r²SCAN": 1.056, "LDA": 1.049, "PBE0": 1.058, "ωB97M-V": 1.059, "Hartree–Fock": 1.073, "MP2": 1.052, "CCSD(T)": 1.059}, {"member": "Co", "r²SCAN": 1.061, "LDA": 1.054, "PBE0": 1.063, "ωB97M-V": 1.065, "Hartree–Fock": 1.076, "MP2": 1.059, "CCSD(T)": 1.064}, {"member": "Ni", "r²SCAN": 1.067, "LDA": 1.061, "PBE0": 1.069, "ωB97M-V": 1.07, "Hartree–Fock": 1.082, "MP2": 1.068, "CCSD(T)": 1.071}, {"member": "Cu", "r²SCAN": 1.081, "LDA": 1.076, "PBE0": 1.083, "ωB97M-V": 1.084, "Hartree–Fock": 1.088, "MP2": 1.084, "CCSD(T)": 1.084}, {"member": "Zn", "r²SCAN": 1.1, "LDA": 1.096, "PBE0": 1.102, "ωB97M-V": 1.103, "Hartree–Fock": 1.108, "MP2": 1.101, "CCSD(T)": 1.103}, {"member": "Ga", "r²SCAN": 1.106, "LDA": 1.101, "PBE0": 1.107, "ωB97M-V": 1.108, "Hartree–Fock": 1.113, "MP2": 1.105, "CCSD(T)": 1.107}, {"member": "Ge", "r²SCAN": 1.109, "LDA": 1.105, "PBE0": 1.11, "ωB97M-V": 1.111, "Hartree–Fock": 1.115, "MP2": 1.108, "CCSD(T)": 1.11}, {"member": "As", "r²SCAN": 1.116, "LDA": 1.111, "PBE0": 1.117, "ωB97M-V": 1.117, "Hartree–Fock": 1.122, "MP2": 1.115, "CCSD(T)": 1.116}, {"member": "Se", "r²SCAN": 1.12, "LDA": 1.115, "PBE0": 1.12, "ωB97M-V": 1.121, "Hartree–Fock": 1.126, "MP2": 1.118, "CCSD(T)": 1.12}, {"member": "Br", "r²SCAN": 1.126, "LDA": 1.121, "PBE0": 1.126, "ωB97M-V": 1.128, "Hartree–Fock": 1.133, "MP2": 1.124, "CCSD(T)": 1.126}, {"member": "Kr", "r²SCAN": 1.148, "LDA": 1.142, "PBE0": 1.148, "ωB97M-V": 1.149, "Hartree–Fock": 1.154, "MP2": 1.147, "CCSD(T)": 1.148}, {"member": "Rb", "r²SCAN": 1.153, "LDA": 1.147, "PBE0": 1.153, "ωB97M-V": 1.153, "Hartree–Fock": 1.16, "MP2": 1.152, "CCSD(T)": 1.153}, {"member": "Sr", "r²SCAN": 1.155, "LDA": 1.15, "PBE0": 1.156, "ωB97M-V": 1.157, "Hartree–Fock": 1.163, "MP2": 1.155, "CCSD(T)": 1.157}, {"member": "Y", "r²SCAN": 1.153, "LDA": 1.148, "PBE0": 1.153, "ωB97M-V": 1.154, "Hartree–Fock": 1.159, "MP2": 1.152, "CCSD(T)": 1.154}, {"member": "Zr", "r²SCAN": 1.153, "LDA": 1.148, "PBE0": 1.153, "ωB97M-V": 1.154, "Hartree–Fock": 1.16, "MP2": 1.152, "CCSD(T)": 1.155}, {"member": "Nb", "r²SCAN": 1.155, "LDA": 1.149, "PBE0": 1.154, "ωB97M-V": 1.155, "Hartree–Fock": 1.162, "MP2": 1.153, "CCSD(T)": 1.155}, {"member": "Mo", "r²SCAN": 1.16, "LDA": 1.153, "PBE0": 1.159, "ωB97M-V": 1.159, "Hartree–Fock": 1.168, "MP2": 1.158, "CCSD(T)": 1.16}, {"member": "Tc", "r²SCAN": 1.158, "LDA": 1.152, "PBE0": 1.158, "ωB97M-V": 1.159, "Hartree–Fock": 1.168, "MP2": 1.157, "CCSD(T)": 1.16}, {"member": "Ru", "r²SCAN": 1.163, "LDA": 1.156, "PBE0": 1.163, "ωB97M-V": 1.164, "Hartree–Fock": 1.172, "MP2": 1.161, "CCSD(T)": 1.164}, {"member": "Rh", "r²SCAN": 1.174, "LDA": 1.168, "PBE0": 1.175, "ωB97M-V": 1.176, "Hartree–Fock": 1.183, "MP2": 1.173, "CCSD(T)": 1.176}, {"member": "Pd", "r²SCAN": 1.19, "LDA": 1.185, "PBE0": 1.191, "ωB97M-V": 1.194, "Hartree–Fock": 1.198, "MP2": 1.193, "CCSD(T)": 1.194}, {"member": "Ag", "r²SCAN": 1.207, "LDA": 1.201, "PBE0": 1.208, "ωB97M-V": 1.209, "Hartree–Fock": 1.216, "MP2": 1.206, "CCSD(T)": 1.208}, {"member": "Cd", "r²SCAN": 1.222, "LDA": 1.217, "PBE0": 1.224, "ωB97M-V": 1.225, "Hartree–Fock": 1.231, "MP2": 1.225, "CCSD(T)": 1.226}, {"member": "In", "r²SCAN": 1.226, "LDA": 1.22, "PBE0": 1.227, "ωB97M-V": 1.229, "Hartree–Fock": 1.236, "MP2": 1.227, "CCSD(T)": 1.229}, {"member": "Sn", "r²SCAN": 1.227, "LDA": 1.221, "PBE0": 1.228, "ωB97M-V": 1.229, "Hartree–Fock": 1.236, "MP2": 1.227, "CCSD(T)": 1.229}, {"member": "Sb", "r²SCAN": 1.229, "LDA": 1.223, "PBE0": 1.229, "ωB97M-V": 1.231, "Hartree–Fock": 1.238, "MP2": 1.228, "CCSD(T)": 1.23}, {"member": "Te", "r²SCAN": 1.227, "LDA": 1.221, "PBE0": 1.227, "ωB97M-V": 1.229, "Hartree–Fock": 1.236, "MP2": 1.226, "CCSD(T)": 1.228}, {"member": "I", "r²SCAN": 1.227, "LDA": 1.221, "PBE0": 1.227, "ωB97M-V": 1.229, "Hartree–Fock": 1.237, "MP2": 1.225, "CCSD(T)": 1.228}, {"member": "Cs", "r²SCAN": 1.236, "LDA": 1.23, "PBE0": 1.237, "ωB97M-V": 1.238, "Hartree–Fock": 1.247, "MP2": 1.238, "CCSD(T)": 1.24}, {"member": "Ba", "r²SCAN": 1.229, "LDA": 1.223, "PBE0": 1.23, "ωB97M-V": 1.232, "Hartree–Fock": 1.242, "MP2": 1.233, "CCSD(T)": 1.234}, {"member": "La", "r²SCAN": 1.215, "LDA": 1.208, "PBE0": 1.216, "ωB97M-V": 1.218, "Hartree–Fock": 1.231, "MP2": 1.219, "CCSD(T)": 1.221}, {"member": "Lu", "r²SCAN": 1.18, "LDA": 1.176, "PBE0": 1.181, "ωB97M-V": 1.183, "Hartree–Fock": 1.188, "MP2": 1.177, "CCSD(T)": 1.181}, {"member": "Hf", "r²SCAN": 1.186, "LDA": 1.181, "PBE0": 1.187, "ωB97M-V": 1.189, "Hartree–Fock": 1.193, "MP2": 1.183, "CCSD(T)": 1.187}, {"member": "Ta", "r²SCAN": 1.19, "LDA": 1.185, "PBE0": 1.191, "ωB97M-V": 1.193, "Hartree–Fock": 1.197, "MP2": 1.187, "CCSD(T)": 1.191}, {"member": "W", "r²SCAN": 1.198, "LDA": 1.191, "PBE0": 1.198, "ωB97M-V": 1.198, "Hartree–Fock": 1.207}, {"member": "Re", "r²SCAN": 1.202, "LDA": 1.196, "PBE0": 1.203, "ωB97M-V": 1.204, "Hartree–Fock": 1.213, "MP2": 1.206, "CCSD(T)": 1.207}, {"member": "Os", "r²SCAN": 1.206, "LDA": 1.199, "PBE0": 1.206, "ωB97M-V": 1.207, "Hartree–Fock": 1.215, "MP2": 1.208, "CCSD(T)": 1.21}, {"member": "Ir", "r²SCAN": 1.217, "LDA": 1.21, "PBE0": 1.217, "ωB97M-V": 1.218, "Hartree–Fock": 1.226, "MP2": 1.218, "CCSD(T)": 1.22}, {"member": "Pt", "r²SCAN": 1.231, "LDA": 1.225, "PBE0": 1.232, "ωB97M-V": 1.233, "Hartree–Fock": 1.239, "MP2": 1.232, "CCSD(T)": 1.234}, {"member": "Au", "r²SCAN": 1.249, "LDA": 1.243, "PBE0": 1.25, "ωB97M-V": 1.252, "Hartree–Fock": 1.258, "MP2": 1.251, "CCSD(T)": 1.253}, {"member": "Hg", "r²SCAN": 1.268, "LDA": 1.263, "PBE0": 1.269, "ωB97M-V": 1.271, "Hartree–Fock": 1.277, "MP2": 1.27, "CCSD(T)": 1.272}, {"member": "Tl", "r²SCAN": 1.274, "LDA": 1.268, "PBE0": 1.275, "ωB97M-V": 1.276, "Hartree–Fock": 1.284, "MP2": 1.275, "CCSD(T)": 1.277}, {"member": "Pb", "r²SCAN": 1.277, "LDA": 1.271, "PBE0": 1.278, "ωB97M-V": 1.279, "Hartree–Fock": 1.286, "MP2": 1.277, "CCSD(T)": 1.279}, {"member": "Bi", "r²SCAN": 1.281, "LDA": 1.274, "PBE0": 1.281, "ωB97M-V": 1.282, "Hartree–Fock": 1.291, "MP2": 1.28, "CCSD(T)": 1.282}], "agreement": {"margin": 0.005, "all methods but Hartree–Fock": {"on_each_member's_sign": {"agree": 68, "disagree": 0}, "on_each_pair's_order": {"agree": 2165, "disagree": 0, "too_close_to_tell": 113}}, "all methods": {"on_each_member's_sign": {"agree": 68, "disagree": 0}, "on_each_pair's_order": {"agree": 2161, "disagree": 0, "too_close_to_tell": 117}}, "LDA against r²SCAN": {"on_each_member's_sign": {"agree": 68, "disagree": 0}, "on_each_pair's_order": {"agree": 2178, "disagree": 0, "too_close_to_tell": 100}, "mean_difference": -0.00547, "mean_absolute_difference_as_percent_of_the_mean_size": 0.5, "mean_absolute_difference_in_changes_between_members_as_percent_of_their_mean_size": 0.8}, "PBE0 against r²SCAN": {"on_each_member's_sign": {"agree": 68, "disagree": 0}, "on_each_pair's_order": {"agree": 2184, "disagree": 0, "too_close_to_tell": 94}, "mean_difference": 0.000662, "mean_absolute_difference_as_percent_of_the_mean_size": 0.1, "mean_absolute_difference_in_changes_between_members_as_percent_of_their_mean_size": 0.4}, "ωB97M-V against r²SCAN": {"on_each_member's_sign": {"agree": 68, "disagree": 0}, "on_each_pair's_order": {"agree": 2178, "disagree": 0, "too_close_to_tell": 100}, "mean_difference": 0.00175, "mean_absolute_difference_as_percent_of_the_mean_size": 0.2, "mean_absolute_difference_in_changes_between_members_as_percent_of_their_mean_size": 0.7}, "MP2 against r²SCAN": {"on_each_member's_sign": {"agree": 67, "disagree": 0}, "on_each_pair's_order": {"agree": 2107, "disagree": 0, "too_close_to_tell": 104}, "mean_difference": -0.000134, "mean_absolute_difference_as_percent_of_the_mean_size": 0.1, "mean_absolute_difference_in_changes_between_members_as_percent_of_their_mean_size": 1.2}, "CCSD(T) against r²SCAN": {"on_each_member's_sign": {"agree": 67, "disagree": 0}, "on_each_pair's_order": {"agree": 2112, "disagree": 0, "too_close_to_tell": 99}, "mean_difference": 0.00182, "mean_absolute_difference_as_percent_of_the_mean_size": 0.2, "mean_absolute_difference_in_changes_between_members_as_percent_of_their_mean_size": 1.0}, "Hartree–Fock against r²SCAN": {"on_each_member's_sign": {"agree": 68, "disagree": 0}, "on_each_pair's_order": {"agree": 2177, "disagree": 0, "too_close_to_tell": 101}, "mean_difference": 0.00824, "mean_absolute_difference_as_percent_of_the_mean_size": 0.8, "mean_absolute_difference_in_changes_between_members_as_percent_of_their_mean_size": 2.1}}}, {"quantity": "the closest approach at 100 eV less the ZBL formula's, in % of that", "methods_and_checks": [{"for": ["H", "He", "Li", "Be", "B", "C", "N", "O", "Ne", "Na", "Mg", "Al", "Si", "P", "S", "Cl", "Ar", "K", "Ca", "Sc", "Ti", "V", "Cr", "Mn", "Fe", "Co", "Ni", "Cu", "Zn", "Ga", "Ge", "As", "Se", "Br", "Kr", "Rb", "Sr", "Y", "Zr", "Nb", "Mo", "Ru", "Rh", "Pd", "Ag", "Cd", "In", "Sn", "Sb", "Te", "I", "Cs", "Ba", "La", "Lu", "Hf", "Ta", "W", "Re", "Os", "Ir", "Pt", "Au", "Hg", "Tl", "Pb", "Bi"], "about": "All-electron calculations in PySCF, spin-unrestricted, with scalar relativity (spin-free X2C), Gaussian nuclei, density fitting and no spin–orbit coupling. The basis is Dyall's uncontracted all-electron triple-zeta one, to which we added even-tempered diffuse functions, and d and f functions in its gaps. It has no counterpoise correction. Of the functionals, r²SCAN is the main one, and only ωB97M-V has a term for dispersion. At each distance r²SCAN searched the spins and the numbers of filled σ, π, δ and φ orbitals, in the like double-zeta basis, with real orbitals and the symmetry C2v. It moved one electron at a time, tried the neighbouring distances' configurations and orbitals, and tried opposite spins on the two atoms. The other methods ranked up to twelve of its configurations within 2 eV of its lowest, in that basis. Its own lowest few and each of theirs were then run in the triple-zeta basis, where each method gives its lowest. They all start from r²SCAN's orbitals, so they can miss a state that it puts higher or lacks, as where Hartree–Fock would part the two spins further, or slide into another of the same symmetry. No solution's stability was tested, so one may be a saddle point, and too high. For each free atom, up to eight within 2 eV were run in every method. A d-block atom was also run from every high-spin filling of its s and d orbitals, and of their hybrids. Under about 100 eV, Hartree–Fock then made a like search of its own for the pair, and gives the lower of its two results. MP2 and CCSD(T) weren't run on that search's states. The turning point of a head-on collision with that energy in the centre-of-mass frame, by interpolating each method's energies. MP2 and CCSD(T) freeze the inner shells of heavy pairs. Hartree–Fock has no correlation, so it's also tallied apart. Pairs of noble gases missed our check against 26 curves of 14 pairs, which were fitted to the scattering of fast beams between 1954 and 1974, and mostly come from one review (Leonas, Sov. Phys. Usp. 15, 266 (1973)). At the middles of those curves, from 0.4 to 78 eV, r²SCAN's closest approach is off by a mean 5.4% (the mark was 5%, the signed mean is +3.7% and the worst 13%), CCSD(T)'s by 5.4% and the ZBL formula's by 9.7%. In its changes between pairs, of a mean 0.61 Å, r²SCAN is off by 21% (the mark was a third), with the right sign in 219 of the 222 over 0.1 Å. Other pairs are unchecked."}, {"for": ["Tc"], "about": "All-electron calculations in PySCF, spin-unrestricted, with scalar relativity (spin-free X2C), Gaussian nuclei, density fitting and no spin–orbit coupling. The basis is Dyall's uncontracted all-electron triple-zeta one, to which we added even-tempered diffuse functions, and d and f functions in its gaps. It has no counterpoise correction. Of the functionals, r²SCAN is the main one, and only ωB97M-V has a term for dispersion. At each distance r²SCAN searched the spins and the numbers of filled σ, π, δ and φ orbitals, in the like double-zeta basis, with real orbitals and the symmetry C2v. It moved one electron at a time, tried the neighbouring distances' configurations and orbitals, and tried opposite spins on the two atoms. The other methods ranked up to twelve of its configurations within 2 eV of its lowest, in that basis. Its own lowest few and each of theirs were then run in the triple-zeta basis, where each method gives its lowest. They all start from r²SCAN's orbitals, so they can miss a state that it puts higher or lacks, as where Hartree–Fock would part the two spins further, or slide into another of the same symmetry. No solution's stability was tested, so one may be a saddle point, and too high. For each free atom, up to eight within 2 eV were run in every method. A d-block atom was also run from every high-spin filling of its s and d orbitals, and of their hybrids. Under about 100 eV, Hartree–Fock then made a like search of its own for the pair, and gives the lower of its two results. MP2 and CCSD(T) weren't run on that search's states. Since r²SCAN doesn't keep Tc's d⁵s², every method, with MP2 and CCSD(T), was also run under about 15 eV from the free atoms' Hartree–Fock orbitals, with Tc in that state and any spins opposed, and gives its lowest result. The turning point of a head-on collision with that energy in the centre-of-mass frame, by interpolating each method's energies. MP2 and CCSD(T) freeze the inner shells of heavy pairs. Hartree–Fock has no correlation, so it's also tallied apart. Pairs of noble gases missed our check against 26 curves of 14 pairs, which were fitted to the scattering of fast beams between 1954 and 1974, and mostly come from one review (Leonas, Sov. Phys. Usp. 15, 266 (1973)). At the middles of those curves, from 0.4 to 78 eV, r²SCAN's closest approach is off by a mean 5.4% (the mark was 5%, the signed mean is +3.7% and the worst 13%), CCSD(T)'s by 5.4% and the ZBL formula's by 9.7%. In its changes between pairs, of a mean 0.61 Å, r²SCAN is off by 21% (the mark was a third), with the right sign in 219 of the 222 over 0.1 Å. Other pairs are unchecked."}], "members": [{"member": "H", "r²SCAN": -6.9, "LDA": -7.0, "PBE0": -6.8, "ωB97M-V": -6.8, "Hartree–Fock": -6.5, "MP2": -6.9, "CCSD(T)": -6.9}, {"member": "He", "r²SCAN": -5.5, "LDA": -5.8, "PBE0": -5.5, "ωB97M-V": -5.5, "Hartree–Fock": -5.3, "MP2": -5.6, "CCSD(T)": -5.6}, {"member": "Li", "r²SCAN": -3.1, "LDA": -3.7, "PBE0": -3.1, "ωB97M-V": -3.1, "Hartree–Fock": -2.5, "MP2": -3.2, "CCSD(T)": -3.2}, {"member": "Be", "r²SCAN": -2.6, "LDA": -3.2, "PBE0": -2.6, "ωB97M-V": -2.5, "Hartree–Fock": -2.0, "MP2": -2.6, "CCSD(T)": -2.5}, {"member": "B", "r²SCAN": -5.1, "LDA": -5.6, "PBE0": -5.1, "ωB97M-V": -5.1, "Hartree–Fock": -4.7, "MP2": -5.2, "CCSD(T)": -5.1}, {"member": "C", "r²SCAN": -7.0, "LDA": -7.5, "PBE0": -7.0, "ωB97M-V": -7.0, "Hartree–Fock": -6.7, "MP2": -7.1, "CCSD(T)": -7.0}, {"member": "N", "r²SCAN": -7.4, "LDA": -7.9, "PBE0": -7.4, "ωB97M-V": -7.4, "Hartree–Fock": -6.9, "MP2": -7.4, "CCSD(T)": -7.3}, {"member": "O", "r²SCAN": -7.1, "LDA": -7.7, "PBE0": -7.1, "ωB97M-V": -7.0, "Hartree–Fock": -6.4, "MP2": -7.1, "CCSD(T)": -7.0}, {"member": "Ne", "r²SCAN": -2.4, "LDA": -2.9, "PBE0": -2.4, "ωB97M-V": -2.3, "Hartree–Fock": -2.0, "MP2": -2.3, "CCSD(T)": -2.2}, {"member": "Na", "r²SCAN": -0.9, "LDA": -1.5, "PBE0": -0.9, "ωB97M-V": -0.8, "Hartree–Fock": -0.4, "MP2": -0.8, "CCSD(T)": -0.8}, {"member": "Mg", "r²SCAN": -0.5, "LDA": -0.9, "PBE0": -0.4, "ωB97M-V": -0.2, "Hartree–Fock": 0.0, "MP2": -0.4, "CCSD(T)": -0.3}, {"member": "Al", "r²SCAN": -1.3, "LDA": -1.7, "PBE0": -1.2, "ωB97M-V": -1.1, "Hartree–Fock": -0.7, "MP2": -1.3, "CCSD(T)": -1.2}, {"member": "Si", "r²SCAN": -2.4, "LDA": -2.8, "PBE0": -2.4, "ωB97M-V": -2.3, "Hartree–Fock": -2.0, "MP2": -2.4, "CCSD(T)": -2.3}, {"member": "P", "r²SCAN": -3.0, "LDA": -3.5, "PBE0": -3.0, "ωB97M-V": -3.0, "Hartree–Fock": -2.5, "MP2": -3.1, "CCSD(T)": -3.0}, {"member": "S", "r²SCAN": -3.7, "LDA": -4.2, "PBE0": -3.7, "ωB97M-V": -3.7, "Hartree–Fock": -3.2, "MP2": -3.8, "CCSD(T)": -3.7}, {"member": "Cl", "r²SCAN": -3.9, "LDA": -4.4, "PBE0": -3.9, "ωB97M-V": -3.8, "Hartree–Fock": -3.2, "MP2": -4.0, "CCSD(T)": -3.8}, {"member": "Ar", "r²SCAN": -2.4, "LDA": -3.0, "PBE0": -2.4, "ωB97M-V": -2.3, "Hartree–Fock": -1.7, "MP2": -2.5, "CCSD(T)": -2.3}, {"member": "K", "r²SCAN": -2.8, "LDA": -3.3, "PBE0": -2.7, "ωB97M-V": -2.6, "Hartree–Fock": -1.8, "MP2": -2.7, "CCSD(T)": -2.6}, {"member": "Ca", "r²SCAN": -3.5, "LDA": -4.0, "PBE0": -3.4, "ωB97M-V": -3.2, "Hartree–Fock": -2.4, "MP2": -3.3, "CCSD(T)": -3.1}, {"member": "Sc", "r²SCAN": -4.5, "LDA": -5.0, "PBE0": -4.4, "ωB97M-V": -4.2, "Hartree–Fock": -3.6, "MP2": -4.5, "CCSD(T)": -4.2}, {"member": "Ti", "r²SCAN": -5.1, "LDA": -5.7, "PBE0": -5.1, "ωB97M-V": -4.9, "Hartree–Fock": -4.2, "MP2": -5.2, "CCSD(T)": -4.9}, {"member": "V", "r²SCAN": -5.8, "LDA": -6.3, "PBE0": -5.7, "ωB97M-V": -5.6, "Hartree–Fock": -4.9, "MP2": -6.0, "CCSD(T)": -5.6}, {"member": "Cr", "r²SCAN": -5.9, "LDA": -6.5, "PBE0": -5.9, "ωB97M-V": -5.8, "Hartree–Fock": -4.9, "MP2": -6.2, "CCSD(T)": -5.9}, {"member": "Mn", "r²SCAN": -6.4, "LDA": -7.1, "PBE0": -6.3, "ωB97M-V": -6.2, "Hartree–Fock": -4.9, "MP2": -6.6, "CCSD(T)": -6.2}, {"member": "Fe", "r²SCAN": -6.9, "LDA": -7.5, "PBE0": -6.7, "ωB97M-V": -6.6, "Hartree–Fock": -5.4, "MP2": -7.2, "CCSD(T)": -6.6}, {"member": "Co", "r²SCAN": -6.9, "LDA": -7.5, "PBE0": -6.7, "ωB97M-V": -6.6, "Hartree–Fock": -5.6, "MP2": -7.1, "CCSD(T)": -6.6}, {"member": "Ni", "r²SCAN": -6.9, "LDA": -7.4, "PBE0": -6.7, "ωB97M-V": -6.6, "Hartree–Fock": -5.6, "MP2": -6.8, "CCSD(T)": -6.6}, {"member": "Cu", "r²SCAN": -6.1, "LDA": -6.5, "PBE0": -6.0, "ωB97M-V": -5.9, "Hartree–Fock": -5.5, "MP2": -5.8, "CCSD(T)": -5.9}, {"member": "Zn", "r²SCAN": -4.9, "LDA": -5.3, "PBE0": -4.8, "ωB97M-V": -4.7, "Hartree–Fock": -4.3, "MP2": -4.8, "CCSD(T)": -4.6}, {"member": "Ga", "r²SCAN": -4.9, "LDA": -5.2, "PBE0": -4.7, "ωB97M-V": -4.6, "Hartree–Fock": -4.2, "MP2": -4.9, "CCSD(T)": -4.8}, {"member": "Ge", "r²SCAN": -5.0, "LDA": -5.4, "PBE0": -4.9, "ωB97M-V": -4.8, "Hartree–Fock": -4.5, "MP2": -5.1, "CCSD(T)": -4.9}, {"member": "As", "r²SCAN": -4.8, "LDA": -5.2, "PBE0": -4.8, "ωB97M-V": -4.7, "Hartree–Fock": -4.3, "MP2": -4.9, "CCSD(T)": -4.8}, {"member": "Se", "r²SCAN": -4.9, "LDA": -5.3, "PBE0": -4.8, "ωB97M-V": -4.8, "Hartree–Fock": -4.4, "MP2": -5.0, "CCSD(T)": -4.9}, {"member": "Br", "r²SCAN": -4.7, "LDA": -5.2, "PBE0": -4.7, "ωB97M-V": -4.6, "Hartree–Fock": -4.1, "MP2": -4.9, "CCSD(T)": -4.7}, {"member": "Kr", "r²SCAN": -3.3, "LDA": -3.7, "PBE0": -3.2, "ωB97M-V": -3.1, "Hartree–Fock": -2.8, "MP2": -3.3, "CCSD(T)": -3.2}, {"member": "Rb", "r²SCAN": -3.2, "LDA": -3.6, "PBE0": -3.2, "ωB97M-V": -3.1, "Hartree–Fock": -2.6, "MP2": -3.2, "CCSD(T)": -3.1}, {"member": "Sr", "r²SCAN": -3.3, "LDA": -3.7, "PBE0": -3.3, "ωB97M-V": -3.1, "Hartree–Fock": -2.7, "MP2": -3.3, "CCSD(T)": -3.1}, {"member": "Y", "r²SCAN": -3.8, "LDA": -4.2, "PBE0": -3.8, "ωB97M-V": -3.7, "Hartree–Fock": -3.3, "MP2": -3.9, "CCSD(T)": -3.7}, {"member": "Zr", "r²SCAN": -4.1, "LDA": -4.6, "PBE0": -4.1, "ωB97M-V": -4.0, "Hartree–Fock": -3.6, "MP2": -4.2, "CCSD(T)": -4.0}, {"member": "Nb", "r²SCAN": -4.3, "LDA": -4.8, "PBE0": -4.3, "ωB97M-V": -4.3, "Hartree–Fock": -3.7, "MP2": -4.4, "CCSD(T)": -4.3}, {"member": "Mo", "r²SCAN": -4.2, "LDA": -4.7, "PBE0": -4.2, "ωB97M-V": -4.2, "Hartree–Fock": -3.4, "MP2": -4.3, "CCSD(T)": -4.1}, {"member": "Tc", "r²SCAN": -4.6, "LDA": -5.1, "PBE0": -4.6, "ωB97M-V": -4.5, "Hartree–Fock": -3.7, "MP2": -4.7, "CCSD(T)": -4.5}, {"member": "Ru", "r²SCAN": -4.4, "LDA": -5.0, "PBE0": -4.4, "ωB97M-V": -4.4, "Hartree–Fock": -3.7, "MP2": -4.7, "CCSD(T)": -4.4}, {"member": "Rh", "r²SCAN": -3.8, "LDA": -4.3, "PBE0": -3.7, "ωB97M-V": -3.6, "Hartree–Fock": -3.1, "MP2": -3.9, "CCSD(T)": -3.7}, {"member": "Pd", "r²SCAN": -2.8, "LDA": -3.2, "PBE0": -2.7, "ωB97M-V": -2.5, "Hartree–Fock": -2.2, "MP2": -2.5, "CCSD(T)": -2.4}, {"member": "Ag", "r²SCAN": -1.7, "LDA": -2.1, "PBE0": -1.6, "ωB97M-V": -1.5, "Hartree–Fock": -0.9, "MP2": -1.7, "CCSD(T)": -1.5}, {"member": "Cd", "r²SCAN": -0.7, "LDA": -1.1, "PBE0": -0.5, "ωB97M-V": -0.4, "Hartree–Fock": 0.1, "MP2": -0.5, "CCSD(T)": -0.3}, {"member": "In", "r²SCAN": -0.6, "LDA": -1.1, "PBE0": -0.5, "ωB97M-V": -0.4, "Hartree–Fock": 0.2, "MP2": -0.5, "CCSD(T)": -0.4}, {"member": "Sn", "r²SCAN": -0.8, "LDA": -1.2, "PBE0": -0.7, "ωB97M-V": -0.6, "Hartree–Fock": -0.1, "MP2": -0.8, "CCSD(T)": -0.6}, {"member": "Sb", "r²SCAN": -0.9, "LDA": -1.4, "PBE0": -0.8, "ωB97M-V": -0.7, "Hartree–Fock": -0.1, "MP2": -0.9, "CCSD(T)": -0.7}, {"member": "Te", "r²SCAN": -1.2, "LDA": -1.7, "PBE0": -1.2, "ωB97M-V": -1.1, "Hartree–Fock": -0.5, "MP2": -1.3, "CCSD(T)": -1.1}, {"member": "I", "r²SCAN": -1.5, "LDA": -2.0, "PBE0": -1.4, "ωB97M-V": -1.3, "Hartree–Fock": -0.7, "MP2": -1.6, "CCSD(T)": -1.4}, {"member": "Cs", "r²SCAN": -1.2, "LDA": -1.7, "PBE0": -1.1, "ωB97M-V": -1.1, "Hartree–Fock": -0.3, "MP2": -1.0, "CCSD(T)": -0.9}, {"member": "Ba", "r²SCAN": -2.0, "LDA": -2.4, "PBE0": -1.9, "ωB97M-V": -1.7, "Hartree–Fock": -0.9, "MP2": -1.7, "CCSD(T)": -1.5}, {"member": "La", "r²SCAN": -3.3, "LDA": -3.8, "PBE0": -3.2, "ωB97M-V": -3.1, "Hartree–Fock": -2.0, "MP2": -3.0, "CCSD(T)": -2.8}, {"member": "Lu", "r²SCAN": -8.4, "LDA": -8.7, "PBE0": -8.2, "ωB97M-V": -8.1, "Hartree–Fock": -7.8, "MP2": -8.6, "CCSD(T)": -8.2}, {"member": "Hf", "r²SCAN": -8.1, "LDA": -8.4, "PBE0": -7.9, "ωB97M-V": -7.8, "Hartree–Fock": -7.5, "MP2": -8.2, "CCSD(T)": -8.0}, {"member": "Ta", "r²SCAN": -7.8, "LDA": -8.2, "PBE0": -7.8, "ωB97M-V": -7.6, "Hartree–Fock": -7.3, "MP2": -8.1, "CCSD(T)": -7.8}, {"member": "W", "r²SCAN": -7.4, "LDA": -7.9, "PBE0": -7.4, "ωB97M-V": -7.3, "Hartree–Fock": -6.7}, {"member": "Re", "r²SCAN": -7.2, "LDA": -7.7, "PBE0": -7.1, "ωB97M-V": -7.0, "Hartree–Fock": -6.4, "MP2": -6.9, "CCSD(T)": -6.8}, {"member": "Os", "r²SCAN": -7.0, "LDA": -7.5, "PBE0": -7.0, "ωB97M-V": -6.9, "Hartree–Fock": -6.3, "MP2": -6.9, "CCSD(T)": -6.7}, {"member": "Ir", "r²SCAN": -6.3, "LDA": -6.9, "PBE0": -6.3, "ωB97M-V": -6.2, "Hartree–Fock": -5.6, "MP2": -6.2, "CCSD(T)": -6.1}, {"member": "Pt", "r²SCAN": -5.4, "LDA": -5.8, "PBE0": -5.3, "ωB97M-V": -5.2, "Hartree–Fock": -4.7, "MP2": -5.3, "CCSD(T)": -5.1}, {"member": "Au", "r²SCAN": -4.1, "LDA": -4.5, "PBE0": -4.0, "ωB97M-V": -3.9, "Hartree–Fock": -3.4, "MP2": -4.0, "CCSD(T)": -3.8}, {"member": "Hg", "r²SCAN": -2.8, "LDA": -3.2, "PBE0": -2.7, "ωB97M-V": -2.6, "Hartree–Fock": -2.1, "MP2": -2.6, "CCSD(T)": -2.5}, {"member": "Tl", "r²SCAN": -2.5, "LDA": -2.9, "PBE0": -2.4, "ωB97M-V": -2.3, "Hartree–Fock": -1.7, "MP2": -2.4, "CCSD(T)": -2.2}, {"member": "Pb", "r²SCAN": -2.3, "LDA": -2.8, "PBE0": -2.3, "ωB97M-V": -2.2, "Hartree–Fock": -1.6, "MP2": -2.3, "CCSD(T)": -2.2}, {"member": "Bi", "r²SCAN": -2.1, "LDA": -2.7, "PBE0": -2.2, "ωB97M-V": -2.1, "Hartree–Fock": -1.4, "MP2": -2.2, "CCSD(T)": -2.1}], "agreement": {"margin": 0.5, "all methods but Hartree–Fock": {"on_each_member's_sign": {"agree": 65, "disagree": 0, "too_close_to_tell": 3}, "on_each_pair's_order": {"agree": 1909, "disagree": 0, "too_close_to_tell": 369}}, "all methods": {"on_each_member's_sign": {"agree": 60, "disagree": 0, "too_close_to_tell": 8}, "on_each_pair's_order": {"agree": 1864, "disagree": 1, "too_close_to_tell": 413}}, "LDA against r²SCAN": {"on_each_member's_sign": {"agree": 67, "disagree": 0, "too_close_to_tell": 1}, "on_each_pair's_order": {"agree": 1937, "disagree": 0, "too_close_to_tell": 341}, "mean_difference": -0.471, "mean_absolute_difference_as_percent_of_the_mean_size": 11.3, "mean_absolute_difference_in_changes_between_members_as_percent_of_their_mean_size": 4.1}, "PBE0 against r²SCAN": {"on_each_member's_sign": {"agree": 65, "disagree": 0, "too_close_to_tell": 3}, "on_each_pair's_order": {"agree": 1946, "disagree": 0, "too_close_to_tell": 332}, "mean_difference": 0.0603, "mean_absolute_difference_as_percent_of_the_mean_size": 1.5, "mean_absolute_difference_in_changes_between_members_as_percent_of_their_mean_size": 2.9}, "ωB97M-V against r²SCAN": {"on_each_member's_sign": {"agree": 65, "disagree": 0, "too_close_to_tell": 3}, "on_each_pair's_order": {"agree": 1939, "disagree": 0, "too_close_to_tell": 339}, "mean_difference": 0.153, "mean_absolute_difference_as_percent_of_the_mean_size": 3.7, "mean_absolute_difference_in_changes_between_members_as_percent_of_their_mean_size": 4.3}, "MP2 against r²SCAN": {"on_each_member's_sign": {"agree": 64, "disagree": 0, "too_close_to_tell": 3}, "on_each_pair's_order": {"agree": 1885, "disagree": 0, "too_close_to_tell": 326}, "mean_difference": -0.0134, "mean_absolute_difference_as_percent_of_the_mean_size": 2.9, "mean_absolute_difference_in_changes_between_members_as_percent_of_their_mean_size": 6.8}, "CCSD(T) against r²SCAN": {"on_each_member's_sign": {"agree": 64, "disagree": 0, "too_close_to_tell": 3}, "on_each_pair's_order": {"agree": 1877, "disagree": 0, "too_close_to_tell": 334}, "mean_difference": 0.158, "mean_absolute_difference_as_percent_of_the_mean_size": 4.0, "mean_absolute_difference_in_changes_between_members_as_percent_of_their_mean_size": 6.2}, "Hartree–Fock against r²SCAN": {"on_each_member's_sign": {"agree": 60, "disagree": 0, "too_close_to_tell": 8}, "on_each_pair's_order": {"agree": 1898, "disagree": 0, "too_close_to_tell": 380}, "mean_difference": 0.713, "mean_absolute_difference_as_percent_of_the_mean_size": 17.2, "mean_absolute_difference_in_changes_between_members_as_percent_of_their_mean_size": 11.0}}}, {"quantity": "the closest approach at 1000 eV, in Å", "methods_and_checks": [{"for": ["H", "He", "Li", "Be", "B", "C", "N", "O", "Ne", "Na", "Mg", "Al", "Si", "P", "S", "Cl", "Ar", "K", "Ca", "Sc", "Ti", "V", "Cr", "Mn", "Fe", "Co", "Ni", "Cu", "Zn", "Ga", "Ge", "As", "Se", "Br", "Kr", "Rb", "Sr", "Y", "Zr", "Nb", "Mo", "Ru", "Rh", "Pd", "Ag", "Cd", "In", "Sn", "Sb", "Te", "I", "Cs", "Ba", "La", "Lu", "Hf", "Ta", "W", "Re", "Os", "Ir", "Pt", "Au", "Hg", "Tl", "Pb", "Bi"], "about": "All-electron calculations in PySCF, spin-unrestricted, with scalar relativity (spin-free X2C), Gaussian nuclei, density fitting and no spin–orbit coupling. The basis is Dyall's uncontracted all-electron triple-zeta one, to which we added even-tempered diffuse functions, and d and f functions in its gaps. It has no counterpoise correction. Of the functionals, r²SCAN is the main one, and only ωB97M-V has a term for dispersion. At each distance r²SCAN searched the spins and the numbers of filled σ, π, δ and φ orbitals, in the like double-zeta basis, with real orbitals and the symmetry C2v. It moved one electron at a time, tried the neighbouring distances' configurations and orbitals, and tried opposite spins on the two atoms. The other methods ranked up to twelve of its configurations within 2 eV of its lowest, in that basis. Its own lowest few and each of theirs were then run in the triple-zeta basis, where each method gives its lowest. They all start from r²SCAN's orbitals, so they can miss a state that it puts higher or lacks, as where Hartree–Fock would part the two spins further, or slide into another of the same symmetry. No solution's stability was tested, so one may be a saddle point, and too high. For each free atom, up to eight within 2 eV were run in every method. A d-block atom was also run from every high-spin filling of its s and d orbitals, and of their hybrids. Under about 100 eV, Hartree–Fock then made a like search of its own for the pair, and gives the lower of its two results. MP2 and CCSD(T) weren't run on that search's states. The turning point of a head-on collision with that energy in the centre-of-mass frame, by interpolating each method's energies. MP2 and CCSD(T) freeze the inner shells of heavy pairs. Hartree–Fock has no correlation, so it's also tallied apart. Pairs of noble gases missed our check against 26 curves of 14 pairs, which were fitted to the scattering of fast beams between 1954 and 1974, and mostly come from one review (Leonas, Sov. Phys. Usp. 15, 266 (1973)). At the middles of those curves, from 0.4 to 78 eV, r²SCAN's closest approach is off by a mean 5.4% (the mark was 5%, the signed mean is +3.7% and the worst 13%), CCSD(T)'s by 5.4% and the ZBL formula's by 9.7%. In its changes between pairs, of a mean 0.61 Å, r²SCAN is off by 21% (the mark was a third), with the right sign in 219 of the 222 over 0.1 Å. Other pairs are unchecked."}, {"for": ["Tc"], "about": "All-electron calculations in PySCF, spin-unrestricted, with scalar relativity (spin-free X2C), Gaussian nuclei, density fitting and no spin–orbit coupling. The basis is Dyall's uncontracted all-electron triple-zeta one, to which we added even-tempered diffuse functions, and d and f functions in its gaps. It has no counterpoise correction. Of the functionals, r²SCAN is the main one, and only ωB97M-V has a term for dispersion. At each distance r²SCAN searched the spins and the numbers of filled σ, π, δ and φ orbitals, in the like double-zeta basis, with real orbitals and the symmetry C2v. It moved one electron at a time, tried the neighbouring distances' configurations and orbitals, and tried opposite spins on the two atoms. The other methods ranked up to twelve of its configurations within 2 eV of its lowest, in that basis. Its own lowest few and each of theirs were then run in the triple-zeta basis, where each method gives its lowest. They all start from r²SCAN's orbitals, so they can miss a state that it puts higher or lacks, as where Hartree–Fock would part the two spins further, or slide into another of the same symmetry. No solution's stability was tested, so one may be a saddle point, and too high. For each free atom, up to eight within 2 eV were run in every method. A d-block atom was also run from every high-spin filling of its s and d orbitals, and of their hybrids. Under about 100 eV, Hartree–Fock then made a like search of its own for the pair, and gives the lower of its two results. MP2 and CCSD(T) weren't run on that search's states. Since r²SCAN doesn't keep Tc's d⁵s², every method, with MP2 and CCSD(T), was also run under about 15 eV from the free atoms' Hartree–Fock orbitals, with Tc in that state and any spins opposed, and gives its lowest result. The turning point of a head-on collision with that energy in the centre-of-mass frame, by interpolating each method's energies. MP2 and CCSD(T) freeze the inner shells of heavy pairs. Hartree–Fock has no correlation, so it's also tallied apart. Pairs of noble gases missed our check against 26 curves of 14 pairs, which were fitted to the scattering of fast beams between 1954 and 1974, and mostly come from one review (Leonas, Sov. Phys. Usp. 15, 266 (1973)). At the middles of those curves, from 0.4 to 78 eV, r²SCAN's closest approach is off by a mean 5.4% (the mark was 5%, the signed mean is +3.7% and the worst 13%), CCSD(T)'s by 5.4% and the ZBL formula's by 9.7%. In its changes between pairs, of a mean 0.61 Å, r²SCAN is off by 21% (the mark was a third), with the right sign in 219 of the 222 over 0.1 Å. Other pairs are unchecked."}], "members": [{"member": "H", "r²SCAN": 0.194, "LDA": 0.194, "PBE0": 0.194, "ωB97M-V": 0.194, "Hartree–Fock": 0.194, "MP2": 0.194, "CCSD(T)": 0.194}, {"member": "He", "r²SCAN": 0.275, "LDA": 0.275, "PBE0": 0.275, "ωB97M-V": 0.275, "Hartree–Fock": 0.276, "MP2": 0.275, "CCSD(T)": 0.275}, {"member": "Li", "r²SCAN": 0.325, "LDA": 0.325, "PBE0": 0.325, "ωB97M-V": 0.325, "Hartree–Fock": 0.326, "MP2": 0.325, "CCSD(T)": 0.325}, {"member": "Be", "r²SCAN": 0.36, "LDA": 0.36, "PBE0": 0.36, "ωB97M-V": 0.36, "Hartree–Fock": 0.361, "MP2": 0.36, "CCSD(T)": 0.36}, {"member": "B", "r²SCAN": 0.388, "LDA": 0.387, "PBE0": 0.388, "ωB97M-V": 0.388, "Hartree–Fock": 0.388, "MP2": 0.388, "CCSD(T)": 0.388}, {"member": "C", "r²SCAN": 0.413, "LDA": 0.412, "PBE0": 0.413, "ωB97M-V": 0.413, "Hartree–Fock": 0.413, "MP2": 0.413, "CCSD(T)": 0.413}, {"member": "N", "r²SCAN": 0.436, "LDA": 0.435, "PBE0": 0.436, "ωB97M-V": 0.436, "Hartree–Fock": 0.436, "MP2": 0.436, "CCSD(T)": 0.436}, {"member": "O", "r²SCAN": 0.455, "LDA": 0.454, "PBE0": 0.455, "ωB97M-V": 0.455, "Hartree–Fock": 0.456, "MP2": 0.455, "CCSD(T)": 0.455}, {"member": "Ne", "r²SCAN": 0.489, "LDA": 0.488, "PBE0": 0.488, "ωB97M-V": 0.489, "Hartree–Fock": 0.489, "MP2": 0.489, "CCSD(T)": 0.489}, {"member": "Na", "r²SCAN": 0.502, "LDA": 0.501, "PBE0": 0.502, "ωB97M-V": 0.502, "Hartree–Fock": 0.502, "MP2": 0.502, "CCSD(T)": 0.502}, {"member": "Mg", "r²SCAN": 0.514, "LDA": 0.513, "PBE0": 0.514, "ωB97M-V": 0.514, "Hartree–Fock": 0.514, "MP2": 0.514, "CCSD(T)": 0.514}, {"member": "Al", "r²SCAN": 0.525, "LDA": 0.524, "PBE0": 0.525, "ωB97M-V": 0.525, "Hartree–Fock": 0.525, "MP2": 0.525, "CCSD(T)": 0.525}, {"member": "Si", "r²SCAN": 0.535, "LDA": 0.534, "PBE0": 0.535, "ωB97M-V": 0.535, "Hartree–Fock": 0.536, "MP2": 0.535, "CCSD(T)": 0.535}, {"member": "P", "r²SCAN": 0.546, "LDA": 0.544, "PBE0": 0.545, "ωB97M-V": 0.546, "Hartree–Fock": 0.546, "MP2": 0.546, "CCSD(T)": 0.546}, {"member": "S", "r²SCAN": 0.556, "LDA": 0.555, "PBE0": 0.556, "ωB97M-V": 0.556, "Hartree–Fock": 0.557, "MP2": 0.556, "CCSD(T)": 0.556}, {"member": "Cl", "r²SCAN": 0.567, "LDA": 0.565, "PBE0": 0.566, "ωB97M-V": 0.567, "Hartree–Fock": 0.568, "MP2": 0.567, "CCSD(T)": 0.567}, {"member": "Ar", "r²SCAN": 0.577, "LDA": 0.576, "PBE0": 0.577, "ωB97M-V": 0.577, "Hartree–Fock": 0.578, "MP2": 0.578, "CCSD(T)": 0.578}, {"member": "K", "r²SCAN": 0.585, "LDA": 0.584, "PBE0": 0.585, "ωB97M-V": 0.586, "Hartree–Fock": 0.587, "MP2": 0.586, "CCSD(T)": 0.586}, {"member": "Ca", "r²SCAN": 0.592, "LDA": 0.59, "PBE0": 0.592, "ωB97M-V": 0.592, "Hartree–Fock": 0.593, "MP2": 0.592, "CCSD(T)": 0.592}, {"member": "Sc", "r²SCAN": 0.596, "LDA": 0.594, "PBE0": 0.596, "ωB97M-V": 0.596, "Hartree–Fock": 0.597, "MP2": 0.596, "CCSD(T)": 0.596}, {"member": "Ti", "r²SCAN": 0.599, "LDA": 0.597, "PBE0": 0.599, "ωB97M-V": 0.599, "Hartree–Fock": 0.6, "MP2": 0.599, "CCSD(T)": 0.599}, {"member": "V", "r²SCAN": 0.601, "LDA": 0.6, "PBE0": 0.601, "ωB97M-V": 0.601, "Hartree–Fock": 0.602, "MP2": 0.601, "CCSD(T)": 0.601}, {"member": "Cr", "r²SCAN": 0.603, "LDA": 0.602, "PBE0": 0.603, "ωB97M-V": 0.603, "Hartree–Fock": 0.604, "MP2": 0.603, "CCSD(T)": 0.603}, {"member": "Mn", "r²SCAN": 0.604, "LDA": 0.603, "PBE0": 0.604, "ωB97M-V": 0.604, "Hartree–Fock": 0.605, "MP2": 0.604, "CCSD(T)": 0.605}, {"member": "Fe", "r²SCAN": 0.605, "LDA": 0.604, "PBE0": 0.605, "ωB97M-V": 0.606, "Hartree–Fock": 0.606, "MP2": 0.605, "CCSD(T)": 0.606}, {"member": "Co", "r²SCAN": 0.607, "LDA": 0.606, "PBE0": 0.607, "ωB97M-V": 0.607, "Hartree–Fock": 0.608, "MP2": 0.607, "CCSD(T)": 0.607}, {"member": "Ni", "r²SCAN": 0.61, "LDA": 0.609, "PBE0": 0.61, "ωB97M-V": 0.61, "Hartree–Fock": 0.61}, {"member": "Cu", "r²SCAN": 0.614, "LDA": 0.613, "PBE0": 0.614, "ωB97M-V": 0.614, "Hartree–Fock": 0.614}, {"member": "Zn", "r²SCAN": 0.619, "LDA": 0.618, "PBE0": 0.619, "ωB97M-V": 0.619, "Hartree–Fock": 0.619}, {"member": "Ga", "r²SCAN": 0.625, "LDA": 0.624, "PBE0": 0.625, "ωB97M-V": 0.625, "Hartree–Fock": 0.625}, {"member": "Ge", "r²SCAN": 0.631, "LDA": 0.63, "PBE0": 0.631, "ωB97M-V": 0.632, "Hartree–Fock": 0.632}, {"member": "As", "r²SCAN": 0.638, "LDA": 0.637, "PBE0": 0.638, "ωB97M-V": 0.639, "Hartree–Fock": 0.639}, {"member": "Se", "r²SCAN": 0.647, "LDA": 0.645, "PBE0": 0.646, "ωB97M-V": 0.647, "Hartree–Fock": 0.647, "MP2": 0.646, "CCSD(T)": 0.647}, {"member": "Br", "r²SCAN": 0.655, "LDA": 0.654, "PBE0": 0.655, "ωB97M-V": 0.655, "Hartree–Fock": 0.656, "MP2": 0.655, "CCSD(T)": 0.655}, {"member": "Kr", "r²SCAN": 0.664, "LDA": 0.663, "PBE0": 0.664, "ωB97M-V": 0.664, "Hartree–Fock": 0.665, "MP2": 0.665, "CCSD(T)": 0.665}, {"member": "Rb", "r²SCAN": 0.671, "LDA": 0.67, "PBE0": 0.671, "ωB97M-V": 0.671, "Hartree–Fock": 0.672, "MP2": 0.672, "CCSD(T)": 0.672}, {"member": "Sr", "r²SCAN": 0.677, "LDA": 0.676, "PBE0": 0.677, "ωB97M-V": 0.677, "Hartree–Fock": 0.678, "MP2": 0.678, "CCSD(T)": 0.678}, {"member": "Y", "r²SCAN": 0.682, "LDA": 0.68, "PBE0": 0.682, "ωB97M-V": 0.682, "Hartree–Fock": 0.683, "MP2": 0.682, "CCSD(T)": 0.682}, {"member": "Zr", "r²SCAN": 0.686, "LDA": 0.684, "PBE0": 0.686, "ωB97M-V": 0.686, "Hartree–Fock": 0.687, "MP2": 0.686, "CCSD(T)": 0.686}, {"member": "Nb", "r²SCAN": 0.689, "LDA": 0.688, "PBE0": 0.689, "ωB97M-V": 0.689, "Hartree–Fock": 0.69, "MP2": 0.69, "CCSD(T)": 0.69}, {"member": "Mo", "r²SCAN": 0.692, "LDA": 0.691, "PBE0": 0.692, "ωB97M-V": 0.692, "Hartree–Fock": 0.694, "MP2": 0.693, "CCSD(T)": 0.693}, {"member": "Tc", "r²SCAN": 0.695, "LDA": 0.693, "PBE0": 0.694, "ωB97M-V": 0.695, "Hartree–Fock": 0.696, "MP2": 0.695, "CCSD(T)": 0.695}, {"member": "Ru", "r²SCAN": 0.697, "LDA": 0.695, "PBE0": 0.696, "ωB97M-V": 0.697, "Hartree–Fock": 0.698, "MP2": 0.697, "CCSD(T)": 0.697}, {"member": "Rh", "r²SCAN": 0.699, "LDA": 0.697, "PBE0": 0.698, "ωB97M-V": 0.699, "Hartree–Fock": 0.7, "MP2": 0.699, "CCSD(T)": 0.699}, {"member": "Pd", "r²SCAN": 0.701, "LDA": 0.7, "PBE0": 0.701, "ωB97M-V": 0.702, "Hartree–Fock": 0.702}, {"member": "Ag", "r²SCAN": 0.705, "LDA": 0.703, "PBE0": 0.705, "ωB97M-V": 0.705, "Hartree–Fock": 0.706}, {"member": "Cd", "r²SCAN": 0.709, "LDA": 0.708, "PBE0": 0.709, "ωB97M-V": 0.709, "Hartree–Fock": 0.71}, {"member": "In", "r²SCAN": 0.713, "LDA": 0.711, "PBE0": 0.713, "ωB97M-V": 0.713, "Hartree–Fock": 0.714}, {"member": "Sn", "r²SCAN": 0.716, "LDA": 0.715, "PBE0": 0.716, "ωB97M-V": 0.717, "Hartree–Fock": 0.718}, {"member": "Sb", "r²SCAN": 0.72, "LDA": 0.718, "PBE0": 0.719, "ωB97M-V": 0.72, "Hartree–Fock": 0.722, "MP2": 0.719, "CCSD(T)": 0.72}, {"member": "Te", "r²SCAN": 0.723, "LDA": 0.721, "PBE0": 0.723, "ωB97M-V": 0.723, "Hartree–Fock": 0.725}, {"member": "I", "r²SCAN": 0.726, "LDA": 0.724, "PBE0": 0.726, "ωB97M-V": 0.726, "Hartree–Fock": 0.728}, {"member": "Cs", "r²SCAN": 0.729, "LDA": 0.727, "PBE0": 0.73, "ωB97M-V": 0.73, "Hartree–Fock": 0.733, "MP2": 0.731, "CCSD(T)": 0.732}, {"member": "Ba", "r²SCAN": 0.729, "LDA": 0.727, "PBE0": 0.729, "ωB97M-V": 0.729, "Hartree–Fock": 0.732, "MP2": 0.731, "CCSD(T)": 0.731}, {"member": "La", "r²SCAN": 0.726, "LDA": 0.724, "PBE0": 0.727, "ωB97M-V": 0.727, "Hartree–Fock": 0.73, "MP2": 0.727, "CCSD(T)": 0.728}, {"member": "Lu", "r²SCAN": 0.718, "LDA": 0.717, "PBE0": 0.718, "ωB97M-V": 0.719, "Hartree–Fock": 0.719}, {"member": "Hf", "r²SCAN": 0.722, "LDA": 0.721, "PBE0": 0.722, "ωB97M-V": 0.722, "Hartree–Fock": 0.723}, {"member": "Ta", "r²SCAN": 0.726, "LDA": 0.725, "PBE0": 0.726, "ωB97M-V": 0.726, "Hartree–Fock": 0.726, "MP2": 0.725, "CCSD(T)": 0.725}, {"member": "W", "r²SCAN": 0.73, "LDA": 0.728, "PBE0": 0.729, "ωB97M-V": 0.73, "Hartree–Fock": 0.73}, {"member": "Re", "r²SCAN": 0.733, "LDA": 0.732, "PBE0": 0.733, "ωB97M-V": 0.733, "Hartree–Fock": 0.734}, {"member": "Os", "r²SCAN": 0.736, "LDA": 0.735, "PBE0": 0.736, "ωB97M-V": 0.737, "Hartree–Fock": 0.737}, {"member": "Ir", "r²SCAN": 0.74, "LDA": 0.739, "PBE0": 0.74, "ωB97M-V": 0.74, "Hartree–Fock": 0.741}, {"member": "Pt", "r²SCAN": 0.744, "LDA": 0.743, "PBE0": 0.744, "ωB97M-V": 0.744, "Hartree–Fock": 0.745}, {"member": "Au", "r²SCAN": 0.749, "LDA": 0.747, "PBE0": 0.749, "ωB97M-V": 0.749, "Hartree–Fock": 0.75}, {"member": "Hg", "r²SCAN": 0.755, "LDA": 0.753, "PBE0": 0.754, "ωB97M-V": 0.755, "Hartree–Fock": 0.755}, {"member": "Tl", "r²SCAN": 0.759, "LDA": 0.758, "PBE0": 0.759, "ωB97M-V": 0.759, "Hartree–Fock": 0.761}, {"member": "Pb", "r²SCAN": 0.764, "LDA": 0.762, "PBE0": 0.764, "ωB97M-V": 0.764, "Hartree–Fock": 0.765}, {"member": "Bi", "r²SCAN": 0.768, "LDA": 0.766, "PBE0": 0.768, "ωB97M-V": 0.768, "Hartree–Fock": 0.77, "MP2": 0.768, "CCSD(T)": 0.768}], "agreement": {"margin": 0.005, "all methods but Hartree–Fock": {"on_each_member's_sign": {"agree": 68, "disagree": 0}, "on_each_pair's_order": {"agree": 2200, "disagree": 0, "too_close_to_tell": 78}}, "all methods": {"on_each_member's_sign": {"agree": 68, "disagree": 0}, "on_each_pair's_order": {"agree": 2195, "disagree": 0, "too_close_to_tell": 83}}, "LDA against r²SCAN": {"on_each_member's_sign": {"agree": 68, "disagree": 0}, "on_each_pair's_order": {"agree": 2203, "disagree": 0, "too_close_to_tell": 75}, "mean_difference": -0.00129, "mean_absolute_difference_as_percent_of_the_mean_size": 0.2, "mean_absolute_difference_in_changes_between_members_as_percent_of_their_mean_size": 0.4}, "PBE0 against r²SCAN": {"on_each_member's_sign": {"agree": 68, "disagree": 0}, "on_each_pair's_order": {"agree": 2202, "disagree": 0, "too_close_to_tell": 76}, "mean_difference": -0.000118, "mean_absolute_difference_as_percent_of_the_mean_size": 0.0, "mean_absolute_difference_in_changes_between_members_as_percent_of_their_mean_size": 0.2}, "ωB97M-V against r²SCAN": {"on_each_member's_sign": {"agree": 68, "disagree": 0}, "on_each_pair's_order": {"agree": 2203, "disagree": 0, "too_close_to_tell": 75}, "mean_difference": 0.000147, "mean_absolute_difference_as_percent_of_the_mean_size": 0.0, "mean_absolute_difference_in_changes_between_members_as_percent_of_their_mean_size": 0.2}, "MP2 against r²SCAN": {"on_each_member's_sign": {"agree": 44, "disagree": 0}, "on_each_pair's_order": {"agree": 915, "disagree": 0, "too_close_to_tell": 31}, "mean_difference": 0.000205, "mean_absolute_difference_as_percent_of_the_mean_size": 0.1, "mean_absolute_difference_in_changes_between_members_as_percent_of_their_mean_size": 0.4}, "CCSD(T) against r²SCAN": {"on_each_member's_sign": {"agree": 44, "disagree": 0}, "on_each_pair's_order": {"agree": 914, "disagree": 0, "too_close_to_tell": 32}, "mean_difference": 0.000341, "mean_absolute_difference_as_percent_of_the_mean_size": 0.1, "mean_absolute_difference_in_changes_between_members_as_percent_of_their_mean_size": 0.4}, "Hartree–Fock against r²SCAN": {"on_each_member's_sign": {"agree": 68, "disagree": 0}, "on_each_pair's_order": {"agree": 2196, "disagree": 0, "too_close_to_tell": 82}, "mean_difference": 0.000985, "mean_absolute_difference_as_percent_of_the_mean_size": 0.2, "mean_absolute_difference_in_changes_between_members_as_percent_of_their_mean_size": 0.6}}}]}